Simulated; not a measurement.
{"property": "XPS core-level shifts at a defect", "host": "4H-SiC", "formula": "SiC", "space_group": "P6_3mc", "defect": "Al on a site of Si next to Cl on a site of C", "symbol": "Al_Si–Cl_C(+2)", "charge": 2, "series": ["Core-level shifts of Al in 4H-SiC", "Core-level shifts of Cl in 4H-SiC", "Core-level shifts of the host's atoms around a guest on a site of Si next to Cl on a site of C in 4H-SiC"], "method": "Every value is calculated by DFT, and not measured, in the plane-wave PAW program VASP 6.6.1. The cell has 160 sites, on a lattice from r²SCAN in our DFT code, with one mean-value k-point, a cutoff of 410 eV and the PAW files Al_GW, C, Cl_GW and Si_GW. The start is the lowest state of this charge in an earlier search of many sites, shapes and spins, in r²SCAN and HSE06. Its relaxation is in the meta-GGA r²SCAN, as a closed shell. That state's bonds, charges and core levels are used to choose at most three atoms, within 5.5 Å of the defect. On that structure, r²SCAN, the screened hybrid HSE06 and the GGA PBEsol give each one's binding energy as the difference of two total energies (ΔSCF), without and with a whole core hole. Its electron leaves the cell, the valence electrons relax, and the atoms and the other core electrons are held. The hole has no spin, and there is no spin–orbit coupling. Such an energy holds a constant of the PAW file, so only its shift is given, from a reference in the same supercell. Our own code aligns each cell with the perfect one by its far atoms' core levels, and takes out the potential of a charged defect's images, as Kumagai and Oba's point charges (Phys. Rev. B 89, 195205) in the crystal's calculated static permittivity. Bader charges are from critic2, with the smooth valence density summed in the whole density's basins, so they can differ from all-electron ones. The warm-ups start from neutral atoms' density, which in a charged cell draws a harmless warning from VASP's mixer (BRMIX).", "definitions": "A positive shift is to a higher binding energy. It's that between two peaks of one sample, with one Fermi level, in the limit of few defects. A defect that moves the Fermi level also moves all the peaks together, which isn't counted. A charged defect's own potential is counted, with no screening by free carriers or by a nearby defect of the other sign. The initial-state part is from the Kohn–Sham core level in the ground state, and the screening part is the rest, which is negative where the electrons screen the hole better than at the reference. The final state is the one that an SCF with a closed shell reached, and there are no satellites, widths or intensities. Few atoms lie beside a dilute defect, so a shift doesn't show that its peak could be seen. A small v is a vacancy.", "lab_check": "This method missed its lab check, whose mark was a mean miss of 25%. On 36 shifts of a host's atom with one or two known bonds changed, r²SCAN's mean miss was 0.63 eV, or 56% of the measured shifts' mean size (59% in HSE06 and 52% in PBEsol). Of the 34 that were measured at 0.3 eV or more, it gave 33 the right sign and 1 almost no shift, but it gave the smaller shift of Si–H in silicon the wrong sign. All are lines of O, C, Si, Ge or As, so no metal's line was checked, and none was measured at a lone defect in a bulk crystal. They are of the same bond at a surface, at an interface or in a film, where its strain, screening and charge differ. Our shift was too large in 13 of the 14 where our defect was charged (mostly O–H), and too small in 15 of the 22 where it was neutral. On 6 shifts between two forms of a guest, mostly in heavily doped or implanted samples, r²SCAN's mean miss was 2.55 eV (89%), with every sign right. Most of that miss is from two shifts in SiO₂ between forms of opposite charge, which it made about 2.5 times too large.", "known_error": "In our tests in r²SCAN, a cell about twice as large moved 35 shifts at 16 charged defects by a mean 0.02 eV (1.5% of their mean size) and at most 0.08, and 12 shifts at 6 neutral ones by a mean 0.04 eV (6%) and at most 0.15, at a deep defect in silicon. A cutoff of 600 eV with harder PAW files for the light elements moved 20 shifts by a mean 0.01 eV (0.7%). Like atoms' core levels in the perfect cells differ by up to 0.04 eV, and mostly by under 0.01, so a shift of under 0.1 eV means little. Searching 61 defects again, with three times the random moves, found a lower state at 7 of their 183 stable charges (4%).", "notes": ["In our tests on a few gas molecules, the frozen core of this PAW file for Al put two Al 2p shifts a mean 0.15 eV (12%) off all-electron ΔSCF's in PySCF."], "lines": [{"line": "Al 2p", "atom": "Al1", "which": "the defect's own Al", "neighbours_in_r²SCAN": "3 C at 1.91 Å and 1 Cl at 2.38 Å", "Bader_charge_in_r²SCAN_e": 2.31, "against": "the line of Al_Si(-1) in the same crystal", "shift_eV": {"r²SCAN": 1.98, "HSE06": 1.99, "PBEsol": 1.88}, "agreement_between_methods": "The three methods agree on the sign. They span 0.11 eV, or 6% of their mean size.", "parts_in_r²SCAN_eV": {"initial_state": 1.91, "screening": 0.07}, "alignment_and_images_included_in_r²SCAN_eV": 1.06, "reference_sites_in_r²SCAN": [{"neighbours": "4 C at 1.97 to 1.98 Å", "Bader_charge_e": 2.29}]}, {"line": "Cl 2p", "atom": "Cl2", "which": "the defect's own Cl", "neighbours_in_r²SCAN": "3 Si at 2.27 Å and 1 Al at 2.38 Å", "Bader_charge_in_r²SCAN_e": -0.95, "against": "the line of Cl_C(+3) in the same crystal", "shift_eV": {"r²SCAN": -0.39, "HSE06": -0.39, "PBEsol": -0.38}, "agreement_between_methods": "The three methods agree on the sign. They span 0.01 eV, or 3% of their mean size.", "parts_in_r²SCAN_eV": {"initial_state": -0.46, "screening": 0.07}, "alignment_and_images_included_in_r²SCAN_eV": -0.36, "reference_sites_in_r²SCAN": [{"neighbours": "4 Si at 2.28 to 2.38 Å", "Bader_charge_e": -0.92}]}, {"line": "C 1s", "atom": "C5", "which": "the C whose bonds the defect changes most, or one of several such, which is on or near a site of its own, 1.9 Å from the nearest part of the defect", "neighbours_in_r²SCAN": "3 Si at 1.85 to 1.88 Å and 1 Al at 1.91 Å", "Bader_charge_in_r²SCAN_e": -2.79, "against": "the line of C on the same kind of site in the perfect crystal", "shift_eV": {"r²SCAN": 0.15, "HSE06": 0.15, "PBEsol": 0.18}, "shift_from_the_mean_line_of_all_its_sites_eV": {"r²SCAN": 0.13, "HSE06": 0.13, "PBEsol": 0.15}, "agreement_between_methods": "The three methods agree on the sign. They span 0.03 eV, or 19% of their mean size.", "parts_in_r²SCAN_eV": {"initial_state": 0.14, "screening": 0.01}, "alignment_and_images_included_in_r²SCAN_eV": 0.7, "reference_sites_in_r²SCAN": [{"is_this_atom's": true, "share": 0.5, "neighbours": "4 Si at 1.88 to 1.90 Å", "Bader_charge_e": -2.73, "shift_from_the_mean_eV": -0.03}, {"share": 0.5, "neighbours": "4 Si at 1.89 Å", "Bader_charge_e": -2.73, "shift_from_the_mean_eV": 0.03}]}], "structure_in_r²SCAN": {"shape": "One Al lies 0.55 Å from a 4-fold site of Si, with 3 C at 1.91 Å and 1 Cl at 2.38 Å. One Cl lies on a 4-fold site of C, with 3 Si at 2.27 Å and 1 Al at 2.38 Å. Those two atoms are 2.38 Å apart. The site of Si that holds Al is of kind 1 of 2, which has 4 C at 1.88 to 1.89 Å in the perfect crystal. The site of C that holds Cl is of kind 2 of 2, which has 4 Si at 1.89 Å in the perfect crystal.", "largest_force_eV_per_Å": 0.01, "triplet_above_the_closed_shell_at_this_structure_and_k_point_eV": 2.52, "nearest_and_most_shifted_atoms": {"columns": "atom, x, y and z (Å from the defect's middle), Bader charge (e), and initial-state shift (eV; Al 2p, C 1s, Cl 2p and Si 2p) from its own site in the perfect crystal, or for one of the defect's own atoms from its reference", "rows": ["Al1 0.001 0.000 -1.190 +2.31 +1.91", "Cl2 -0.001 0.000 1.190 -0.95 -0.46", "C3 -1.648 0.950 -1.309 -2.79 +0.11", "C4 0.000 -1.902 -1.310 -2.79 +0.12", "C5 1.652 0.953 -1.308 -2.79 +0.14", "Si6 1.841 -1.058 1.994 +2.70 +1.70", "Si7 0.002 2.124 1.992 +2.70 +1.70", "Si8 -1.844 -1.063 1.991 +2.70 +1.70", "C9 0.000 0.001 -3.729 -2.75 +0.90", "Si10 1.595 0.921 -3.182 +2.73 +0.54", "Si11 0.001 -1.840 -3.184 +2.73 +0.53", "Si12 -1.596 0.918 -3.184 +2.74 +0.53", "C13 1.549 -2.687 1.243 -2.72 +1.03", "C14 -1.555 2.686 1.242 -2.72 +1.03", "C15 -1.551 -2.692 1.240 -2.72 +1.03", "C16 -3.108 0.004 1.240 -2.72 +1.03", "C17 3.109 0.006 1.244 -2.72 +1.04", "C18 -1.557 -0.898 3.789 -2.72 +1.07", "C19 0.001 1.798 3.790 -2.72 +1.08", "C20 1.557 -0.895 3.791 -2.72 +1.09", "Si21 0.000 0.001 4.393 +2.74 +1.11"]}, "references": {"Al_Si(-1)": "One Al lies on a 4-fold site of Si, with 4 C at 1.97 to 1.98 Å. The site of Si that holds Al is of kind 2 of 2, which has 4 C at 1.89 to 1.90 Å in the perfect crystal.", "Cl_C(+3)": "One Cl lies on a 4-fold site of C, with 4 Si at 2.28 to 2.38 Å. The site of C that holds Cl is of kind 2 of 2, which has 4 Si at 1.89 Å in the perfect crystal."}, "primitive_cell_Å": ["3.0779 0.0000 0.0000", "-1.5390 2.6655 0.0000", "0.0000 0.0000 10.0772"], "supercell_matrix": [[0, 4, 0], [2, -1, -1], [-5, -2, 0]], "nearest_image_Å": 12.3}, "run_times": ["r²SCAN relaxation in VASP, with core levels and a triplet's single point, 3 runs (160 atoms): 237 to 430 s each on 16 vCPUs (AMD EPYC, Intel Xeon).", "r²SCAN relaxation of the perfect cell in VASP, with core levels and Bader charges (160 atoms): 369 s on 16 vCPUs (AMD EPYC).", "r²SCAN single point in VASP, and its Bader charges in critic2, 4 runs (160 atoms): 176 to 369 s each on 16 vCPUs (AMD EPYC, Intel Xeon).", "r²SCAN single points without a core hole and with each, in VASP, from a semilocal warm-up, 4 runs (160 atoms): 347 to 844 s each on 16 vCPUs (AMD EPYC, Intel Xeon).", "HSE06 single point without a core hole, in VASP, from a semilocal warm-up, 4 runs (160 atoms): 651 to 806 s each on 16 vCPUs (AMD EPYC).", "HSE06 single point with a core hole, in VASP, from a semilocal warm-up, 7 runs (160 atoms): 502 to 755 s each on 16 vCPUs (AMD EPYC, Intel Xeon).", "PBEsol single points without a core hole and with each, in VASP, from a semilocal warm-up, 4 runs (160 atoms): 153 to 256 s each on 16 vCPUs (AMD EPYC, Intel Xeon).", "PBEsol single point without a core hole, in VASP, from a semilocal warm-up (160 atoms): 72 s on 16 vCPUs (AMD EPYC)."]}